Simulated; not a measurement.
{"formula": "Mn6ZnP4", "space_group": "P-6m2", "property": "magnetic ground state among collinear orders", "method": {"name": "r²SCAN", "program": "dft", "known_error": "On metals of V to Ni other than oxides and halides in our tests, it told rightly whether a magnet has a net moment or is an antiferromagnet in 82 of 96, made strong magnets' net moments 14% too large on average, and gave moments to 13 of 22 that have no magnetic order. Its competing phases and elements may have used any of our builds. Put on one zero, their energies agreed within 0.13 meV per atom in nine of ten, but about one magnetic run in fifty ended in another state."}, "notes": ["The moments are spins alone, and a site's is that within a sphere whose radius is about 0.4 of its atom's shortest bond.", "A label such as Mn1 counts that element's sites, in the structure's order.", "Plain r²SCAN's moments in the antiferromagnetic metals that we tested were about right where the measured ones are large, but 1 to 2 μB too high where those are about 2 μB or less. Plain r²SCAN also gives moments, small or large, to many metals that have no magnetic order.", "r²SCAN's large moments on Mn made several metals' volumes over 5% too large in our tests."], "caution": "Some of these results are doubtful; see the notes after them.", "structure": {"cell": {"a": 7.073, "c": 3.405}, "sites": [["Mn", "3j", 0.5395, 0.4605, 0], ["Mn", "3k", 0.1971, 0.8029, 0.5], ["Zn", "1a", 0, 0, 0], ["P", "1c", "1/3", "2/3", 0], ["P", "3k", 0.8223, 0.1777, 0.5]], "relaxed_in": "r²SCAN", "starting_structure": "a calculated one from the Alexandria database"}, "values": {"magnetic_order": "antiferromagnetic", "kind_of_order_is_decided_in_this_method": true, "net_moment_μB_per_formula_unit": 0.0, "site_moments_μB": {"Mn1": [3.18, -3.18, 3.1, -3.1], "Mn2": [2.9, -2.9, 2.84, -2.84, 2.79, -2.79], "Zn": [0.03, -0.03], "P2": [0.08, -0.08, 0.03, -0.03]}, "list_of_orders": [{"order": "the ground state's order (spins opposed in none of the Mn1–Mn1 pairs at 2.70 Å, 2/3 of the Mn1–Mn2 pairs at 2.80 Å and 2/9 of the Mn1–Mn1 pairs at 4.36 Å)", "energy_meV_per_magnetic_atom": -88}, {"order": "spins opposed in none of the Mn1–Mn1 pairs at 2.70 Å, 2/3 of the Mn1–Mn2 pairs at 2.80 Å and none of the Mn1–Mn1 pairs at 4.36 Å", "energy_meV_per_magnetic_atom": -80}, {"order": "spins opposed in 2/3 of the Mn1–Mn1 pairs at 2.70 Å, 1/3 of the Mn1–Mn2 pairs at 2.80 Å and 2/3 of the Mn1–Mn1 pairs at 4.36 Å", "energy_meV_per_magnetic_atom": -68}, {"order": "parallel spins", "energy_meV_per_magnetic_atom": 0}]}, "ground_state": {"method": "r²SCAN", "program": "dft", "energy_above_hull_meV_per_atom": 63}, "notes_on_the_results": {"notes": ["By their coarse meshes of k-points, the list's energies can be several meV off.", "Spins are parallel out to 2.70 Å, and opposed in 2/3 of the Mn1–Mn2 pairs at 2.80 Å and in 2/3 of the Mn2–Mn2 pairs at 2.89 Å.", "This is the lowest state found from 30 collinear starts. The list's distances and energies, per Mn, are from rougher runs with fewer k-points, on one structure close to the final one. With the two compared states relaxed and with the full k-points, this state lies 32 meV per Mn below parallel spins. The list leaves out further states, from −59 up.", "By our own fit to the orders' energies, the couplings compete. So a non-collinear order, which this search leaves out, is likely to be lower.", "In its magnetic order, a distortion strains the crystal by up to 0.3% and shifts atoms by up to 0.05 Å, which is averaged out in the structure that is given."]}}